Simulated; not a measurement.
{"formula": "KHCl2", "space_group": "I4/mcm", "property": "refractive index and optical absorption", "method": {"name": "r²SCAN+rVV10 by independent particles, moved to HSE06's gap, without excitons, local fields, phonons or spin–orbit coupling", "program": "dft", "known_error": "In our tests on 54 crystals with direct gaps over 1.2 eV, it missed the refractive index measured below the gap by 3% on average, while Abbe numbers were about a quarter too high, and absorption near the edge was often only half the measured."}, "notes": ["The onsets rest on HSE06's gap, which is too narrow in such halides, and leave out excitons, which lower a real edge and so take back part of that error. In our tests on five, that gap lay from 1.5 eV under the measured edge of absorption to 0.3 above it.", "The remaining notes are on the crystal's structure and ground state.", "The gap of a halide in r²SCAN+rVV10 is typically 25 to 35% too narrow, by our tests."], "values": {"refractive_index_at_long_wavelengths": 1.63, "electronic_permittivity": 2.67, "refractive_index_at_589_nm": 1.65, "refractive_index_at_589_nm_by_polarisation": {"across c": 1.7, "along c": 1.57}, "birefringence_at_long_wavelengths": 0.12, "birefringence_at_589_nm": 0.128, "abbe_number": 48, "onset_of_direct_absorption_at_1_per_μm_eV": 7.04, "onset_above_band_gap_eV": 0.03, "onset_of_direct_absorption_at_10_per_μm_eV": 7.84, "direct_absorption_at_589_nm_per_μm": 0, "efficiency_of_an_ideal_solar_cell_0.5_μm_thick_by_direct_absorption_percent": 0.0}, "structure": {"cell": {"a": 6.868, "c": 7.664}, "sites": [["K", "4a", 0, 0, 0.25], ["H", "4d", 0, 0.5, 0], ["Cl", "8h", 0.1601, 0.6601, 0]], "relaxed_in": "r²SCAN+rVV10", "starting_structure": "a calculated one, made by putting other elements into a structure from the Materials Project or the Crystallography Open Database and relaxing it with the learned potential PET-OMat"}, "ground_state": {"method": "r²SCAN+rVV10", "program": "dft", "energy_above_hull_meV_per_atom": 0, "magnetic_order": "none"}, "notes_on_the_results": {"notes": ["Every transition is moved up by 0.68 eV, which makes the least direct gap 7.02 eV, as in HSE06. That is also its band gap.", "The transition across r²SCAN+rVV10's least direct gap, at Γ, is allowed: its Kane energy 2|p|²/m is 5.92 eV, as a mean over polarisations (8.9 across c and 0.00 along c). That is summed over the 2 transitions within about 0.03 eV of the lowest.", "Some polarisation reaches 1 per μm at 7.03 eV, and at 7.67 eV all of them do, a spread of 0.63 eV. By axis, it is first reached at 7.03 eV across c and 7.67 eV along c.", "Up to 14 eV, the mean ε₂, smoothed by 0.1 eV, has peaks of 6.7 at 9.0 eV, 3.5 at 9.9 eV and 2.8 at 12.2 eV."]}, "run_times": {"this_property": ["HSE06 single point with band energies (8 atoms, 3×3×3 k-mesh, bands at 5 k-points): 8 s on 16 vCPUs (Intel Xeon).", "r²SCAN+rVV10 single point with independent-particle optics (8 atoms, 5×5×5 k-mesh, 61 bands, k·p interpolation between the k-points): 22 s on 4 vCPUs (Intel Xeon).", "r²SCAN+rVV10 single point with independent-particle optics (8 atoms, 5×5×5 k-mesh, 1 k-point for the optics, 23 empty bands): 13 s on 4 vCPUs (Intel Xeon).", "Together these used 4.5 vCPU-minutes."]}}